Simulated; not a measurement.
{"formula": "CoAlPaO6", "space_group": "P312", "property": "electric field gradients and quadrupole couplings", "method": {"name": "r²SCAN+U (U = 2.3 eV on Co)", "program": "dft", "known_error": "In our tests on 74 crystals, none a known magnet or with a U, 83 quadrupole couplings lay typically 10% from the measured ones, but small ones can be far off, and in four salts with nearly degenerate d orbitals Fe's Mössbauer splittings were mostly 1.6 to 3 times too large."}, "notes": ["The gradients are for atoms at rest. Vzz is the tensor's principal value of largest size. A coupling is the size of eQVzz/h, for the isotope's tabulated quadrupole moment Q (Stone, IAEA, INDC(NDS)-0833, 2021).", "Spin–orbit coupling is left out, which can move the gradients at and beside Pa. In our tests it moved some heavy elements' by next to nothing, and Bi's in Bi₂Se₃ by over half.", "The gradients are those of the magnetic state, whose order, uneven filling of the orbitals or slight distortion can give a site a gradient or an asymmetry that the structure's symmetry forbids. Where it makes a site's atoms differ, the largest is given. An NQR line leaves out the hyperfine field of that order, which would split it.", "The remaining notes are on the crystal's structure and ground state.", "Few compounds of Pa have been made, so a missing competing phase is likelier than usual.", "In our tests on oxides, the gap in r²SCAN with a U missed measured ones by 0.5 eV on average, and was about as often too wide as too narrow.", "r²SCAN+U can choose the wrong magnetic order, or give one to a crystal that really has none."], "caution": "The crystal's structure or ground state is in some doubt; see the notes after the results.", "values": {"sites": {"Co": {"Vzz_1e21_V_per_m2": 14.6, "asymmetry": 0.0, "isotope": "59Co", "quadrupole_coupling_size_MHz": 148, "highest_NQR_line_MHz": 31.7}, "Al": {"Vzz_1e21_V_per_m2": 0.41, "asymmetry": 0.0, "Vzz_axis": "along c", "isotope": "27Al", "quadrupole_coupling_size_MHz": 1.46, "highest_NQR_line_MHz": 0.438}, "Pa": {"Vzz_1e21_V_per_m2": null}, "O": {"Vzz_1e21_V_per_m2": 8.45, "asymmetry": 0.54, "isotope": "17O", "quadrupole_coupling_size_MHz": 5.23, "highest_NQR_line_MHz": 1.49}}}, "structure": {"cell": {"a": 4.873, "c": 4.733}, "sites": [["Co", "1a", 0, 0, 0], ["Al", "1c", "1/3", "2/3", 0], ["Pa", "1f", "2/3", "1/3", 0.5], ["O", "6l", 0.0228, 0.3305, 0.7815]], "relaxed_in": "r²SCAN+U (U = 2.3 eV on Co)", "starting_structure": "a calculated one from the Alexandria database"}, "ground_state": {"method": "r²SCAN+U", "program": "dft", "energy_above_hull_meV_per_atom": 61, "magnetic_order": "antiferromagnetic"}, "notes_on_the_results": {"notes": ["In 10²¹ V/m², Vzz comes out as −46.4 (asymmetry 0.00) at Pa. That isn't given as a value, since the f shell may be partly filled, and this calculation can't be relied on for which of its orbitals are filled.", "By Löwdin's projections, Al's p orbital along the axis of Vzz holds 0.43 electrons, and the two across it 0.45 each on average. These counts move charge from anions to cations, so they compare only between sites with like neighbours, and to about 0.03 electron. In our tests an imbalance of under 0.2 electron followed the gradient poorly.", "The remaining notes are on the crystal's structure and ground state.", "The electrons with a U may settle in several states, and this is the lowest that a search found in this cell."]}, "run_times": {"this_property": ["r²SCAN+U single point with electric field gradients (18 atoms, 256 k-points, spin-polarised): 53 s on 16 vCPUs (Intel Xeon).", "r²SCAN+U single point (18 atoms, 256 k-points, spin-polarised): 59 s on 16 vCPUs (Intel Xeon).", "Together these used 30 vCPU-minutes."]}}